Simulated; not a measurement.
{"formula": "CsLa(SO4)2", "space_group": "P2_1/c", "property": "band gap under pressure", "method": {"name": "r²SCAN, from cells of slightly less and more volume with the shape and atoms relaxed, at 0 K", "program": "dft", "known_error": "In our tests of r²SCAN on nine mostly stiff crystals without moments, the gap's dE/d ln V was on average 1.0 eV from the measured one and its dE/dP 7 meV per GPa, though a soft crystal's error per GPa can be many times that."}, "notes": ["The remaining notes are on the crystal's structure and ground state.", "The gap in r²SCAN is typically 20 to 30% too narrow, by our tests."], "structure": {"cell": {"a": 7.975, "b": 5.522, "c": 18.755, "beta": 113.56}, "sites": [["Cs", "4e", 0.0221, 0.2309, 0.3849], ["La", "4e", 0.4944, 0.687, 0.3632], ["S", "4e", 0.2965, 0.2336, 0.2535], ["S", "4e", 0.3483, 0.7566, 0.5213], ["O", "4e", 0.215, 0.0552, 0.7766], ["O", "4e", 0.2222, 0.2113, 0.1679], ["O", "4e", 0.2394, 0.5625, 0.5374], ["O", "4e", 0.264, 0.0095, 0.2886], ["O", "4e", 0.3, 0.7208, 0.9369], ["O", "4e", 0.3112, 0.5083, 0.0506], ["O", "4e", 0.457, 0.1882, 0.9369], ["O", "4e", 0.4981, 0.2185, 0.7809]], "relaxed_in": "r²SCAN", "starting_structure": "a measured one from the Crystallography Open Database"}, "values": {"gap_slope_with_pressure_meV_per_GPa": 85.6, "gap_slope_with_log_volume_eV": -2.39, "least_direct_gap_slope_with_log_volume_eV": -2.4, "hydrostatic_bulk_modulus_GPa": 27.9}, "ground_state": {"method": "r²SCAN", "program": "dft", "energy_above_hull_meV_per_atom": 0, "band_gap_eV": 5.28, "magnetic_order": "none"}, "notes_on_the_results": {"notes": ["With 2% less and more volume (steps of 0.02 in ln V), and the shape and atoms relaxed, the pressure changes by +0.59 and −0.52 GPa, which is a bulk modulus of 27.9 GPa. Each 1% of volume changes a by 0.61%, b by 0.16% and c by 0.14%, and the angles too.", "The r²SCAN gap changes by +48 meV when squeezed and by −47 meV when stretched, so dE/d ln V is −2.39 eV and dE/dP is 85.6 meV per GPa.", "The gap stays direct, so the least direct gap has nearly the same slope."]}, "run_times": {"this_property": ["r²SCAN relaxation in a fixed cell, 9 runs (48 atoms, 60 k-points): from 27 s (3 steps) to 2.8 min (6 steps) on 16 vCPUs, summing to 9.2 min.", "r²SCAN single point with band energies, 3 runs (48 atoms, 12 k-points): from 14 s (bands at 25 k-points) to 20 s (bands at 32 k-points) on 16 vCPUs (AMD EPYC), summing to 48 s.", "Together these used 2.7 vCPU-hours."]}}